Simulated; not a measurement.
{"material": "TaIr₃ on AlN(000-1)", "family": "contacts to nitride semiconductors", "design": {"semiconductor": "AlN", "face": "(000-1)", "contact": "TaIr3"}, "name": "TaIr₃ on AlN(000-1)", "semiconductor": "AlN", "semiconductor_face": "(000-1)", "contact": "TaIr3", "contact_structure": "relaxed from COD 1538001", "contact_space_group": "Pm-3m", "spin": "none, so any magnetic order is left out", "terminating_element": null, "segregated_element": null, "method": "Periodic cells of alternating semiconductor and contact, each with two interfaces and its own orientation of the contact, which takes the strain. The learned potential PET-MAD chose each cell's endings and arrangement. Our DFT code then relaxed all but the semiconductor's middle in r²SCAN (PAW, 480 eV). A barrier joins r²SCAN's Fermi level to the bulk's HSE06 band edges through the electrostatic potential in that middle, with spin–orbit coupling in the valence edge. It is the named face's, and the interface energy is the mean of that face's and the opposite one's. The interface energy is against the bulk semiconductor and the strained contact, whose strain energy is the learned potential's, at the chemical potentials given, which are in the middle of any range that is left free, and against the pure element for any added atoms. That with no reservoir has each cell at the potentials that favour it least, of those that the two crystals allow. A relaxation has settled once its forces are under 0.12 eV/Å and the next step promises under 0.03 eV, or once they are under 0.35 eV/Å and two steps have gained under 0.03 eV.", "check_against_measurements": {"summary": "This method failed its comparison with measurements on such contacts. Against published electron barriers of 13 contacts on GaN and AlN, it was 1.16 eV off (root mean square), though studies of n-type and p-type layers differ by more than that among themselves. Within one study, the difference between two contacts was 1.00 eV off, which is worse than the 0.42 eV of predicting none. AlGaN₂, BN, most compounds and interface energies are unchecked. That comparison came before the search was made to favour stoichiometric faces, and a rerun of most of its cases was still worse than predicting none. The calculated gaps of GaN and AlN are 3.15 and 5.61 eV, against a measured 3.43 (Liu et al., MRS Proceedings) and 6.02 (Physical Review B 82, 075208, 2010). So these values are this method's, and aren't known to be a real contact's.", "properties": {}}, "notes": ["with one cell, the barrier is that of the arrangement found, and another search could give a different one", "on this polar face the barrier is rough, as the potential's slope in the semiconductor's middle is followed in a straight line to the face", "every interface is clean and at 0 K; the search lets the outer 3 to 4 Å of each crystal mix, which for a reactive metal can take up most or all of the contact, as that may be only 11 Å thick", "the search is short and can miss the lowest arrangement, and the barriers have no image lowering or band bending", "the k-mesh is shifted to leave out the zone's centre, so states at a band's very edge aren't sampled; a negative barrier means that the Fermi level lies in the band, and its size is rough", "VASP supplied the band edges' small steps from the k-mesh to the true extrema, and the spin–orbit shift", "in choosing the cells, any more or less N than a stoichiometric face has was priced at whichever end of the semiconductor's range of chemical potentials favours it least", "the search could add or remove outer atoms, so the element that meets the contact needn't be the one that usually ends this face"], "electron_barrier_eV": 2.12, "hole_barrier_eV": 3.49, "hse06_band_gap_eV": 5.61, "interface_energy_J_per_m2": 2.69, "interface_energy_with_no_reservoir_J_per_m2": 2.69, "values_are": "means over the cells", "cells_without_a_result": 0, "barrier_standard_error_eV": 0.27, "barrier_standard_error_is": "from the 0.27 eV by which such a contact's cells usually scatter", "chemical_potentials_against_the_elements_eV": {"Al": -1.63, "N": -1.63, "Ta": -1.5, "Ir": -0.5}, "cells": [{"contact_face": "(111)", "contact_strains_percent": [-2.4, -2.4], "area_angstrom2": 25.1, "formula": "Al27Ir18N27Ta6", "electron_barrier_eV": 2.12, "hole_barrier_eV": 3.49, "interface_energy_J_per_m2": 2.69, "rough_electron_barrier_at_the_opposite_face_eV": 3.38, "k_mesh": [6, 6, 1], "largest_force_eV_per_angstrom": 0.026, "relaxation_settled": true, "thickest_mixed_layer_angstrom": 0.0, "contact_atoms": 24, "contact_atoms_over_3.6_angstrom_from_the_semiconductors": 16, "structure_from_the_learned_potential": {"lattice_angstrom": [[4.659, 2.69, 0.0], [-4.659, 2.69, 0.0], [-0.005, -1.79, 36.379]], "species": ["Ta", "Ir", "Ir", "Ir", "Ir", "Ir", "Ir", "Ta", "Al", "Al", "Al", "N", "N", "N", "Al", "Al", "Al", "N", "N", "N", "Al", "Al", "Al", "N", "N", "N", "Al", "Al", "Al", "N", "N", "N", "Al", "Al", "Al", "N", "N", "N", "Al", "Al", "Al", "N", "N", "N", "Al", "Al", "Al", "N", "N", "N", "Al", "Al", "Al", "N", "N", "N", "Al", "Al", "Al", "N", "N", "N", "Ta", "Ir", "Ir", "Ir", "Ir", "Ir", "Ir", "Ta", "Ir", "Ir", "Ta", "Ir", "Ir", "Ir", "Ta", "Ir"], "cartesian_positions_angstrom": [[0.002, 3.585, -14.932], [0.008, 0.889, -15.014], [2.325, 2.237, -15.015], [-2.327, 2.245, -15.016], [-0.784, 2.249, -12.74], [-0.763, 4.935, -12.743], [1.552, 3.572, -12.739], [-3.104, 3.585, -12.766], [-1.49, 2.672, -10.288], [-0.045, 5.333, -10.292], [1.537, 2.751, -10.287], [1.552, 0.895, -9.8], [-1.552, 0.896, -9.633], [0.0, 3.586, -9.59], [1.552, 0.896, -7.794], [-1.553, 0.896, -7.744], [-0.0, 3.587, -7.721], [1.557, 2.673, -7.176], [0.011, 0.012, -7.175], [-1.569, 2.694, -7.176], [-1.56, 2.692, -5.269], [0.006, 0.005, -5.269], [1.556, 2.682, -5.269], [1.552, 0.896, -4.674], [-1.553, 0.896, -4.686], [-0.0, 3.585, -4.69], [1.553, 0.897, -2.781], [-1.553, 0.897, -2.781], [0.0, 3.586, -2.781], [-1.553, 2.69, -2.193], [0.0, 0.0, -2.193], [1.553, 2.69, -2.193], [-1.553, 2.69, -0.294], [0.0, 0.0, -0.294], [1.553, 2.69, -0.294], [1.553, 0.897, 0.294], [-1.553, 0.897, 0.294], [0.0, 3.586, 0.294], [1.553, 0.897, 2.193], [-1.553, 0.897, 2.193], [0.0, 3.586, 2.193], [-1.553, 2.69, 2.781], [0.0, 0.0, 2.781], [1.553, 2.69, 2.781], [-1.552, 2.689, 4.669], [0.002, 0.0, 4.669], [1.553, 2.69, 4.669], [1.555, 0.898, 5.283], [-1.552, 0.894, 5.283], [-0.002, 3.587, 5.283], [-0.005, 3.589, 7.162], [3.106, 3.581, 7.163], [1.558, 0.9, 7.162], [-1.553, 2.678, 7.787], [-4.648, 2.695, 7.788], [1.544, 2.696, 7.788], [-1.554, 2.617, 9.661], [-4.594, 2.724, 9.662], [1.493, 2.726, 9.663], [3.113, 3.508, 10.27], [1.619, 0.938, 10.273], [-0.071, 3.619, 10.274], [-1.548, 4.478, 11.92], [0.716, 3.178, 12.368], [-1.557, 1.713, 12.366], [-3.814, 3.167, 12.368], [2.297, 3.1, 14.534], [-2.282, 3.124, 14.532], [-0.014, 4.525, 14.533], [-0.002, 1.791, 14.529], [-0.779, 3.138, 16.828], [1.554, 1.792, 16.829], [1.551, 4.483, 16.8], [3.881, 3.136, 16.83], [-3.89, 3.136, 19.1], [-1.553, 1.797, 19.1], [-1.556, 4.482, 19.055], [0.778, 3.134, 19.101]]}, "structure_relaxed_in_r2scan": {"lattice_angstrom": [[4.659, 2.69, 0.0], [-4.659, 2.69, 0.0], [0.025, -1.79, 36.357]], "species": ["Ta", "Ir", "Ir", "Ir", "Ir", "Ir", "Ir", "Ta", "Al", "Al", "Al", "N", "N", "N", "Al", "Al", "Al", "N", "N", "N", "Al", "Al", "Al", "N", "N", "N", "Al", "Al", "Al", "N", "N", "N", "Al", "Al", "Al", "N", "N", "N", "Al", "Al", "Al", "N", "N", "N", "Al", "Al", "Al", "N", "N", "N", "Al", "Al", "Al", "N", "N", "N", "Al", "Al", "Al", "N", "N", "N", "Ta", "Ir", "Ir", "Ir", "Ir", "Ir", "Ir", "Ta", "Ir", "Ir", "Ta", "Ir", "Ir", "Ir", "Ta", "Ir"], "cartesian_positions_angstrom": [[-0.027, 3.586, -14.906], [-0.021, 0.896, -15.031], [2.305, 2.242, -15.031], [-2.354, 2.24, -15.036], [-0.816, 2.245, -12.745], [-0.779, 4.942, -12.743], [1.53, 3.568, -12.749], [-3.119, 3.586, -12.816], [-1.498, 2.674, -10.294], [-0.041, 5.341, -10.292], [1.543, 2.743, -10.293], [1.553, 0.896, -9.775], [-1.552, 0.896, -9.633], [0.002, 3.586, -9.599], [1.555, 0.896, -7.81], [-1.552, 0.896, -7.753], [0.002, 3.587, -7.737], [1.557, 2.674, -7.169], [0.013, 0.011, -7.169], [-1.565, 2.694, -7.17], [-1.559, 2.692, -5.274], [0.006, 0.005, -5.274], [1.556, 2.682, -5.274], [1.553, 0.897, -4.668], [-1.552, 0.897, -4.679], [0.001, 3.586, -4.682], [1.553, 0.897, -2.781], [-1.553, 0.897, -2.781], [0.0, 3.586, -2.781], [-1.553, 2.69, -2.193], [0.0, 0.0, -2.193], [1.553, 2.69, -2.193], [-1.553, 2.69, -0.294], [0.0, 0.0, -0.294], [1.553, 2.69, -0.294], [1.553, 0.897, 0.294], [-1.553, 0.897, 0.294], [0.0, 3.586, 0.294], [1.553, 0.897, 2.193], [-1.553, 0.897, 2.193], [0.0, 3.586, 2.193], [-1.553, 2.69, 2.781], [0.0, 0.0, 2.781], [1.553, 2.69, 2.781], [-1.553, 2.689, 4.677], [0.0, -0.0, 4.677], [1.552, 2.69, 4.677], [1.554, 0.897, 5.274], [-1.553, 0.894, 5.274], [-0.002, 3.587, 5.274], [-0.004, 3.588, 7.17], [3.106, 3.581, 7.17], [1.556, 0.898, 7.17], [-1.554, 2.681, 7.765], [-4.652, 2.693, 7.766], [1.546, 2.693, 7.765], [-1.556, 2.622, 9.662], [-4.601, 2.72, 9.664], [1.496, 2.724, 9.662], [3.11, 3.522, 10.235], [1.606, 0.933, 10.235], [-0.059, 3.612, 10.233], [-1.554, 4.482, 11.94], [0.714, 3.182, 12.344], [-1.561, 1.72, 12.345], [-3.818, 3.175, 12.342], [2.306, 3.116, 14.521], [-2.292, 3.136, 14.515], [-0.004, 4.521, 14.519], [0.0, 1.798, 14.488], [-0.776, 3.143, 16.801], [1.556, 1.795, 16.798], [1.554, 4.486, 16.785], [3.883, 3.143, 16.801], [-3.885, 3.145, 19.074], [-1.547, 1.797, 19.077], [-1.55, 4.486, 19.026], [0.777, 3.136, 19.075]]}}], "run_times": ["structure search with the learned potential PET-MAD, 2 runs (78 to 138 atoms): 413 to 490 s each on 16 vCPUs (AMD EPYC, Intel Xeon).", "r²SCAN relaxation in our DFT code (78 atoms): 170 s on 16 vCPUs (AMD EPYC).", "r²SCAN single point in our DFT code (78 atoms): 147 s on 16 vCPUs (AMD EPYC)."]}